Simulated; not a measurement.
{"formula": "V6CrFe5", "space_group": "Immm", "property": "magnetic ground state among collinear orders", "method": {"name": "r²SCAN", "program": "dft", "known_error": "On metals of V to Ni other than oxides and halides in our tests, it told rightly whether a magnet has a net moment or is an antiferromagnet in 82 of 96, made strong magnets' net moments 14% too large on average, and gave moments to 13 of 22 that have no magnetic order. Its competing phases and elements may have used any of our builds. Put on one zero, their energies agreed within 0.13 meV per atom in nine of ten, but about one magnetic run in fifty ended in another state."}, "notes": ["The moments are spins alone, and a site's is that within a sphere whose radius is about 0.4 of its atom's shortest bond.", "A label such as V1 counts that element's sites, in the structure's order.", "The polarisation is averaged over about 0.1 eV.", "Moments that are too large can reverse the polarisation's sign, as they do in iron.", "r²SCAN puts the magnetic metals Cr, Fe and Co too low in energy beside many of their compounds, so one that has been made can seem unstable, most of all where that element is among its competing phases.", "In our tests r²SCAN made most magnetic metals' net moments too large, a few by over half. A weak moment can be several times too large, and even a large one may not be real."], "caution": "Some of these results are doubtful; see the notes after them.", "structure": {"cell": {"a": 4.171, "b": 5.882, "c": 12.512}, "sites": [["V", "4g", 0, 0.2506, 0], ["V", "8l", 0, 0.2499, 0.3329], ["Cr", "2b", 0, 0.5, 0.5], ["Fe", "2c", 0.5, 0.5, 0], ["Fe", "4i", 0, 0, 0.1653], ["Fe", "4j", 0.5, 0, 0.3326]], "relaxed_in": "r²SCAN", "starting_structure": "a calculated one from the Alexandria database"}, "values": {"magnetic_order": "ferrimagnetic", "kind_of_order_is_decided_in_this_method": true, "net_moment_μB_per_formula_unit": 3.47, "magnetisation_T": 0.26, "site_moments_μB": {"V1": -1.46, "V2": -1.47, "Cr": 1.94, "Fe1": 2.52, "Fe2": 2.52, "Fe3": 2.47}, "spin_polarisation_at_fermi_level_percent": 40, "list_of_orders": [{"order": "the ground state's order (spins opposed in all of the Fe2–V1 pairs at 2.54 Å and all of the Fe3–V2 pairs at 2.55 Å)", "energy_meV_per_magnetic_atom": 0}, {"order": "spins opposed in half of the Fe2–V1 pairs at 2.54 Å and all of the Fe3–V2 pairs at 2.55 Å", "energy_meV_per_magnetic_atom": 52}, {"order": "spins opposed in all of the Fe2–V1 pairs at 2.54 Å and half of the Fe3–V2 pairs at 2.55 Å", "energy_meV_per_magnetic_atom": 58}]}, "ground_state": {"method": "r²SCAN", "program": "dft", "energy_above_hull_meV_per_atom": 32}, "notes_on_the_results": {"notes": ["By their coarse meshes of k-points, the list's energies can be several meV off.", "Spins are opposed in all of the Fe2–V1 pairs at 2.54 Å and in all of the Fe3–V2 pairs at 2.55 Å.", "This is the lowest state found from 74 collinear starts. The list's distances and energies, per V or Cr or Fe atom, are from rougher runs with fewer k-points, on the structure relaxed from parallel spins. Some spins of a parallel start turned over by themselves, so there is no relaxed parallel state to compare with. The list leaves out further states, from +74 up."]}}